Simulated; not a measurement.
{"material": "monolayer MoSSe (Se side down) on IrO₂(110)", "family": "contacts to monolayer semiconductors", "design": {"channel": "Se-down-MoSSe", "contact": "IrO2", "face": null}, "system": "monolayer MoSSe (Se side down) on IrO₂(110)", "channel": "MoSSe (Se side down)", "contact": "IrO₂", "contact_structure": "rutile", "contact_face": "(110)", "method": "One unstrained sheet on a slab of the contact, relaxed in r²SCAN+rVV10 by our DFT code, with 0.1 eV of Gaussian smearing, from a structure that the learned potential PET-MAD had chosen and relaxed. The free sheet's HSE06 band edges, with spin–orbit shifts from r²SCAN in VASP, are placed by the electrostatic potential at the sheet's innermost atoms. The values are the cells' weighted mean.", "check_against_measurements": {"summary": "Against published spectra of 18 monolayers on clean conductors (such as those of Bruix et al.), hole barriers were 0.20 eV off (root mean square, and 0.64 at worst), and the change from one channel to another 0.13 eV off, while three monolayer transistors' electron barriers (Xing et al. and Liu et al.) were 0.16 to 0.63 eV under the calculated ones. The change from one contact to another is much less sure: in those spectra it was 0.23 eV off, no better than predicting no change (0.20), and in devices, mostly of thicker flakes that were calculated as one sheet, it was 0.34 eV off against 0.42, a gain that rests on one laboratory's series, with only 5 of 14 large calculated changes measured at half their size or more. One more measured contact gave no result, as its relaxation didn't settle. A later comparison, with one spectrum each of MoSSe, WSSe, PtTe₂, phosphorene, arsenene and PbI₂ (such as that of Sakano et al.), was worse: their hole barriers were 0.38 eV off (0.73 for phosphorene), and a change of channel 0.41 eV, against 0.73 for predicting none. Beyond those, only the dichalcogenides of Mo and W, PtSe₂, InSe and GaSe were compared. The other properties, the metallic compounds and most of the other contacts weren't.", "properties": {"electron barrier": {"bar": "missed, with an error of 0.23 eV in a change of contact in spectra, against 0.20 for predicting no change, though it met the bar in devices and, over all the spectra, for a change of channel", "least_change_taken_as_resolved": "0.45 eV"}, "hole barrier": {"bar": "missed, with an error of 0.23 eV in a change of contact in spectra, against 0.20 for predicting no change, though it met the bar in devices and, over all the spectra, for a change of channel", "least_change_taken_as_resolved": "0.45 eV"}}, "failed": {"a barrier's change between two contacts, against spectra": "an error in a change of 0.23 eV, against a bar of 0.40 and 0.20 for predicting no change, though it beat that against devices"}}, "limits": "This is an ideal, clean and static contact to an undoped sheet, unlike a metal that is evaporated straight onto one. The free sheet's edges are moved rigidly, which leaves out the contact's screening of the gap and the mixing of their states. Barriers read from transistors can be far lower. Only pure Fe, Co and Ni have spin, and no charge density wave is looked for, though a contact's free top layer can relax into one. The sheet can shift one thin slab's work function by up to about 0.3 eV.", "notes": ["its edges are moved with the potential at its middle, so once carriers enter a band that lies on one side, the barriers can be off by about 0.3 eV"], "definitions": "The electron barrier is the sheet's conduction edge less the Fermi level, and the hole barrier the Fermi level less its valence edge. The spacing is between the two facing planes of atoms. The work of separation parts the two without letting either relax.", "free_sheet": {"structure": "Janus 2H", "lattice_A": [3.237, 3.237], "ionisation_energy_eV": 5.588, "electron_affinity_eV": 3.641}, "values": {"electron_barrier_eV": 1.78, "hole_barrier_eV": 0.168, "work_function_of_slab_underside_eV": 6.06, "vacuum_level_change_on_adding_sheet_eV": 0.088, "rigid_work_of_separation_J_per_m2": 0.439, "spacing_between_outer_planes_A": 2.442}, "cells": [{"contact_thickness": "9 planes", "contact_strains": [0.0236, 0.0138], "area_A2": 145.16, "weight": 0.5, "values": {"electron_barrier_eV": 1.776, "hole_barrier_eV": 0.171, "work_function_of_slab_underside_eV": 6.055, "vacuum_level_change_on_adding_sheet_eV": 0.091, "rigid_work_of_separation_J_per_m2": 0.438, "spacing_between_outer_planes_A": 2.443}, "largest_force_eV_per_A": 0.025, "structure_from_learned_potential": {"cell_A": [[6.473, 0.0, 0.0], [0.0, 22.424, 0.0], [0.0, 0.0, 28.509]], "symbols": ["Mo", "S", "Se", "Mo", "S", "Se", "Mo", "S", "Se", "Mo", "S", "Se", "Mo", "S", "Se", "Mo", "S", "Se", "Mo", "S", "Se", "Mo", "S", "Se", "Mo", "S", "Se", "Mo", "S", "Se", "Mo", "S", "Se", "Mo", "S", "Se", "Mo", "S", "Se", "Mo", "S", "Se", "Mo", "S", "Se", "Mo", "S", "Se", "O", "O", "O", "O", "O", "O", "O", "O", "O", "O", "O", "O", "O", "O", "O", "O", "O", "O", "O", "O", "O", "Ir", "Ir", "Ir", "Ir", "Ir", "Ir", "Ir", "Ir", "Ir", "Ir", "Ir", "Ir", "Ir", "Ir", "O", "O", "O", "O", "O", "O", "O", "O", "O", "O", "O", "O", "O", "O", "O", "O", "O", "O", "O", "O", "O", "O", "O", "O", "O", "O", "O", "O", "Ir", "Ir", "Ir", "Ir", "Ir", "Ir", "Ir", "Ir", "Ir", "Ir", "Ir", "Ir", "Ir", "Ir", "O", "O", "O", "O", "O", "O", "O", "O", "O", "O", "O", "O", "O", "O", "O", "O", "O", "O", "O", "O", "O", "O", "O", "O", "O", "O", "O", "O", "Ir", "Ir", "Ir", "Ir", "Ir", "Ir", "Ir", "Ir", "Ir", "Ir", "Ir", "Ir", "Ir", "Ir", "O", "O", "O", "O", "O", "O", "O"], "positions_A": [[6.472, 21.99, 19.792], [6.471, 23.855, 21.326], [6.473, 23.873, 18.129], [9.708, 21.984, 19.785], [9.708, 23.844, 21.323], [9.71, 23.865, 18.107], [8.094, 24.799, 19.805], [8.091, 26.64, 21.366], [8.093, 26.698, 18.152], [6.472, 27.605, 19.857], [6.472, 29.436, 21.438], [6.473, 29.53, 18.249], [11.324, 24.798, 19.806], [11.325, 26.64, 21.366], [11.326, 26.698, 18.153], [9.709, 27.596, 19.86], [9.708, 29.422, 21.442], [9.71, 29.495, 18.214], [8.101, 30.406, 19.937], [8.097, 32.251, 21.498], [8.102, 32.295, 18.282], [6.473, 33.195, 19.983], [6.473, 35.077, 21.506], [6.475, 35.057, 18.319], [11.318, 30.405, 19.937], [11.32, 32.25, 21.498], [11.32, 32.295, 18.282], [9.71, 33.205, 19.978], [9.709, 35.072, 21.509], [9.712, 35.063, 18.276], [8.1, 36.005, 19.972], [8.102, 37.906, 21.46], [8.092, 37.838, 18.245], [6.473, 38.796, 19.917], [6.472, 40.712, 21.385], [6.474, 40.611, 18.19], [11.32, 36.005, 19.972], [11.316, 37.905, 21.46], [11.33, 37.837, 18.245], [9.71, 38.807, 19.9], [9.708, 40.708, 21.378], [9.711, 40.644, 18.155], [8.093, 41.608, 19.828], [8.094, 43.499, 21.326], [8.084, 43.457, 18.111], [11.326, 41.607, 19.829], [11.321, 43.498, 21.326], [11.335, 43.457, 18.112], [-0.005, -0.006, 15.609], [-0.007, 3.201, 15.615], [-0.009, 6.387, 15.598], [-0.006, 9.603, 15.613], [-0.013, 12.82, 15.591], [-0.006, 16.024, 15.61], [-0.009, 19.24, 15.606], [4.462, 20.824, 14.52], [4.463, 1.602, 14.522], [4.462, 4.803, 14.521], [4.462, 8.009, 14.526], [4.461, 11.209, 14.528], [4.461, 14.418, 14.525], [4.462, 17.619, 14.528], [2.005, 20.824, 14.523], [2.004, 1.602, 14.525], [2.004, 4.803, 14.524], [2.004, 8.008, 14.53], [2.004, 11.21, 14.531], [2.005, 14.417, 14.529], [2.004, 17.619, 14.531], [3.233, 0.002, 14.412], [3.233, 3.205, 14.41], [3.233, 6.409, 14.417], [3.232, 9.61, 14.411], [3.233, 12.814, 14.418], [3.233, 16.017, 14.41], [3.233, 19.22, 14.416], [-0.002, 20.827, 14.462], [-0.002, 1.601, 14.467], [-0.002, 4.798, 14.464], [-0.002, 8.006, 14.469], [-0.003, 11.209, 14.468], [-0.003, 14.422, 14.466], [-0.002, 17.622, 14.469], [0.0, 0.0, 13.231], [0.0, 3.204, 13.231], [0.0, 6.407, 13.231], [0.0, 9.61, 13.231], [0.0, 12.814, 13.231], [0.0, 16.017, 13.231], [0.0, 19.221, 13.231], [3.237, 0.0, 12.494], [3.237, 3.204, 12.494], [3.237, 6.407, 12.494], [3.237, 9.61, 12.494], [3.237, 12.814, 12.494], [3.237, 16.017, 12.494], [3.237, 19.221, 12.494], [1.238, 20.822, 11.282], [1.238, 1.602, 11.282], [1.238, 4.805, 11.282], [1.238, 8.009, 11.282], [1.238, 11.212, 11.282], [1.238, 14.416, 11.282], [1.238, 17.619, 11.282], [5.236, 20.822, 11.282], [5.236, 1.602, 11.282], [5.236, 4.805, 11.282], [5.236, 8.009, 11.282], [5.236, 11.212, 11.282], [5.236, 14.416, 11.282], [5.236, 17.619, 11.282], [0.0, 0.0, 11.286], [0.0, 3.204, 11.286], [0.0, 6.407, 11.286], [0.0, 9.61, 11.286], [0.0, 12.814, 11.286], [0.0, 16.017, 11.286], [0.0, 19.221, 11.286], [3.237, 20.822, 11.286], [3.237, 1.602, 11.286], [3.237, 4.805, 11.286], [3.237, 8.009, 11.286], [3.237, 11.212, 11.286], [3.237, 14.416, 11.286], [3.237, 17.619, 11.286], [3.237, 0.0, 10.061], [3.237, 3.204, 10.061], [3.237, 6.407, 10.061], [3.237, 9.61, 10.061], [3.237, 12.814, 10.061], [3.237, 16.017, 10.061], [3.237, 19.221, 10.061], [0.0, 0.0, 9.358], [0.0, 3.204, 9.358], [0.0, 6.407, 9.358], [0.0, 9.61, 9.358], [0.0, 12.814, 9.358], [0.0, 16.017, 9.358], [0.0, 19.221, 9.358], [4.474, 20.822, 8.039], [4.474, 1.602, 8.039], [4.474, 4.805, 8.039], [4.474, 8.009, 8.039], [4.474, 11.212, 8.039], [4.474, 14.416, 8.039], [4.474, 17.619, 8.039], [1.999, 20.822, 8.039], [1.999, 1.602, 8.039], [1.999, 4.805, 8.039], [1.999, 8.009, 8.039], [1.999, 11.212, 8.039], [1.999, 14.416, 8.039], [1.999, 17.619, 8.039], [3.237, 0.0, 8.132], [3.237, 3.204, 8.132], [3.237, 6.407, 8.132], [3.237, 9.61, 8.132], [3.237, 12.814, 8.132], [3.237, 16.017, 8.132], [3.237, 19.221, 8.132], [0.0, 20.822, 8.132], [0.0, 1.602, 8.132], [0.0, 4.805, 8.132], [0.0, 8.009, 8.132], [0.0, 11.212, 8.132], [0.0, 14.416, 8.132], [0.0, 17.619, 8.132], [0.0, 0.0, 7.0], [0.0, 3.204, 7.0], [0.0, 6.407, 7.0], [0.0, 9.61, 7.0], [0.0, 12.814, 7.0], [0.0, 16.017, 7.0], [0.0, 19.221, 7.0]]}, "structure_after_dft": {"cell_A": [[6.473, 0.0, 0.0], [0.0, 22.424, 0.0], [0.0, 0.0, 28.509]], "symbols": ["Mo", "S", "Se", "Mo", "S", "Se", "Mo", "S", "Se", "Mo", "S", "Se", "Mo", "S", "Se", "Mo", "S", "Se", "Mo", "S", "Se", "Mo", "S", "Se", "Mo", "S", "Se", "Mo", "S", "Se", "Mo", "S", "Se", "Mo", "S", "Se", "Mo", "S", "Se", "Mo", "S", "Se", "Mo", "S", "Se", "Mo", "S", "Se", "O", "O", "O", "O", "O", "O", "O", "O", "O", "O", "O", "O", "O", "O", "O", "O", "O", "O", "O", "O", "O", "Ir", "Ir", "Ir", "Ir", "Ir", "Ir", "Ir", "Ir", "Ir", "Ir", "Ir", "Ir", "Ir", "Ir", "O", "O", "O", "O", "O", "O", "O", "O", "O", "O", "O", "O", "O", "O", "O", "O", "O", "O", "O", "O", "O", "O", "O", "O", "O", "O", "O", "O", "Ir", "Ir", "Ir", "Ir", "Ir", "Ir", "Ir", "Ir", "Ir", "Ir", "Ir", "Ir", "Ir", "Ir", "O", "O", "O", "O", "O", "O", "O", "O", "O", "O", "O", "O", "O", "O", "O", "O", "O", "O", "O", "O", "O", "O", "O", "O", "O", "O", "O", "O", "Ir", "Ir", "Ir", "Ir", "Ir", "Ir", "Ir", "Ir", "Ir", "Ir", "Ir", "Ir", "Ir", "Ir", "O", "O", "O", "O", "O", "O", "O"], "positions_A": [[6.477, 21.993, 19.688], [6.477, 23.864, 21.21], [6.477, 23.864, 18.019], [9.714, 21.987, 19.679], [9.714, 23.855, 21.195], [9.714, 23.858, 17.969], [8.094, 24.798, 19.683], [8.094, 26.645, 21.227], [8.099, 26.686, 18.008], [6.477, 27.606, 19.718], [6.477, 29.443, 21.293], [6.478, 29.53, 18.117], [11.333, 24.798, 19.683], [11.334, 26.645, 21.227], [11.328, 26.686, 18.009], [9.714, 27.594, 19.719], [9.714, 29.428, 21.283], [9.714, 29.483, 18.044], [8.104, 30.404, 19.788], [8.104, 32.248, 21.341], [8.108, 32.292, 18.12], [6.478, 33.188, 19.837], [6.478, 35.071, 21.361], [6.479, 35.055, 18.198], [11.324, 30.405, 19.788], [11.324, 32.248, 21.341], [11.32, 32.293, 18.12], [9.714, 33.208, 19.822], [9.715, 35.072, 21.349], [9.714, 35.076, 18.105], [8.102, 36.005, 19.829], [8.108, 37.895, 21.323], [8.098, 37.849, 18.104], [6.477, 38.792, 19.796], [6.477, 40.702, 21.269], [6.477, 40.607, 18.083], [11.327, 36.005, 19.828], [11.32, 37.895, 21.322], [11.33, 37.849, 18.104], [9.714, 38.814, 19.771], [9.714, 40.709, 21.251], [9.714, 40.666, 18.019], [8.091, 41.609, 19.717], [8.098, 43.495, 21.214], [8.089, 43.46, 17.999], [11.336, 41.609, 19.717], [11.33, 43.496, 21.214], [11.338, 43.46, 17.999], [-0.0, -0.013, 15.622], [-0.0, 3.205, 15.631], [-0.002, 6.379, 15.607], [-0.0, 9.605, 15.633], [-0.009, 12.824, 15.599], [-0.0, 16.022, 15.629], [-0.001, 19.248, 15.62], [4.472, 20.824, 14.512], [4.472, 1.604, 14.518], [4.473, 4.806, 14.515], [4.472, 8.011, 14.526], [4.471, 11.21, 14.527], [4.471, 14.417, 14.523], [4.472, 17.617, 14.524], [2.0, 20.824, 14.513], [2.0, 1.604, 14.519], [2.0, 4.806, 14.515], [2.0, 8.011, 14.527], [2.0, 11.21, 14.529], [2.0, 14.416, 14.525], [2.0, 17.617, 14.524], [3.236, 0.004, 14.45], [3.236, 3.206, 14.451], [3.236, 6.413, 14.461], [3.235, 9.612, 14.452], [3.236, 12.811, 14.463], [3.236, 16.015, 14.449], [3.236, 19.216, 14.456], [-0.0, 20.826, 14.472], [-0.0, 1.6, 14.48], [-0.0, 4.799, 14.473], [-0.001, 8.007, 14.483], [-0.001, 11.208, 14.481], [-0.001, 14.423, 14.478], [-0.001, 17.622, 14.482], [0.0, 0.0, 13.274], [0.0, 3.204, 13.274], [0.0, 6.407, 13.274], [0.0, 9.61, 13.274], [0.0, 12.814, 13.274], [0.0, 16.017, 13.274], [0.0, 19.221, 13.274], [3.237, 0.0, 12.54], [3.237, 3.204, 12.54], [3.237, 6.407, 12.54], [3.237, 9.61, 12.54], [3.237, 12.814, 12.54], [3.237, 16.017, 12.54], [3.237, 19.221, 12.54], [1.238, 20.822, 11.335], [1.238, 1.602, 11.335], [1.238, 4.805, 11.335], [1.238, 8.009, 11.335], [1.238, 11.212, 11.335], [1.238, 14.416, 11.335], [1.238, 17.619, 11.335], [5.236, 20.822, 11.335], [5.236, 1.602, 11.335], [5.236, 4.805, 11.335], [5.236, 8.009, 11.335], [5.236, 11.212, 11.335], [5.236, 14.416, 11.335], [5.236, 17.619, 11.335], [0.0, 0.0, 11.336], [0.0, 3.204, 11.336], [0.0, 6.407, 11.336], [0.0, 9.61, 11.336], [0.0, 12.814, 11.336], [0.0, 16.017, 11.336], [0.0, 19.221, 11.336], [3.237, 20.822, 11.336], [3.237, 1.602, 11.336], [3.237, 4.805, 11.336], [3.237, 8.009, 11.336], [3.237, 11.212, 11.336], [3.237, 14.416, 11.336], [3.237, 17.619, 11.336], [3.237, 0.0, 10.125], [3.237, 3.204, 10.125], [3.237, 6.407, 10.125], [3.237, 9.61, 10.125], [3.237, 12.814, 10.125], [3.237, 16.017, 10.125], [3.237, 19.221, 10.125], [0.0, 0.0, 9.406], [0.0, 3.204, 9.406], [0.0, 6.407, 9.406], [0.0, 9.61, 9.406], [0.0, 12.814, 9.406], [0.0, 16.017, 9.406], [0.0, 19.221, 9.406], [4.474, 20.822, 8.138], [4.474, 1.602, 8.138], [4.474, 4.805, 8.138], [4.474, 8.009, 8.138], [4.474, 11.212, 8.138], [4.474, 14.416, 8.138], [4.474, 17.619, 8.138], [1.999, 20.822, 8.138], [1.999, 1.602, 8.138], [1.999, 4.805, 8.138], [1.999, 8.009, 8.138], [1.999, 11.212, 8.138], [1.999, 14.416, 8.138], [1.999, 17.619, 8.138], [3.237, 0.0, 8.209], [3.237, 3.204, 8.209], [3.237, 6.407, 8.209], [3.237, 9.61, 8.209], [3.237, 12.814, 8.209], [3.237, 16.017, 8.209], [3.237, 19.221, 8.209], [0.0, 20.822, 8.209], [0.0, 1.602, 8.209], [0.0, 4.805, 8.209], [0.0, 8.009, 8.209], [0.0, 11.212, 8.209], [0.0, 14.416, 8.209], [0.0, 17.619, 8.209], [0.0, 0.0, 7.06], [0.0, 3.204, 7.06], [0.0, 6.407, 7.06], [0.0, 9.61, 7.06], [0.0, 12.814, 7.06], [0.0, 16.017, 7.06], [0.0, 19.221, 7.06]]}}, {"contact_thickness": "12 planes", "contact_strains": [0.0236, 0.0138], "area_A2": 145.16, "weight": 0.5, "values": {"electron_barrier_eV": 1.783, "hole_barrier_eV": 0.164, "work_function_of_slab_underside_eV": 6.064, "vacuum_level_change_on_adding_sheet_eV": 0.085, "rigid_work_of_separation_J_per_m2": 0.441, "spacing_between_outer_planes_A": 2.441}, "largest_force_eV_per_A": 0.025, "structure_from_learned_potential": {"cell_A": [[6.473, 0.0, 0.0], [0.0, 22.424, 0.0], [0.0, 0.0, 31.671]], "symbols": ["Mo", "S", "Se", "Mo", "S", "Se", "Mo", "S", "Se", "Mo", "S", "Se", "Mo", "S", "Se", "Mo", "S", "Se", "Mo", "S", "Se", "Mo", "S", "Se", "Mo", "S", "Se", "Mo", "S", "Se", "Mo", "S", "Se", "Mo", "S", "Se", "Mo", "S", "Se", "Mo", "S", "Se", "Mo", "S", "Se", "Mo", "S", "Se", "O", "O", "O", "O", "O", "O", "O", "O", "O", "O", "O", "O", "O", "O", "O", "O", "O", "O", "O", "O", "O", "Ir", "Ir", "Ir", "Ir", "Ir", "Ir", "Ir", "Ir", "Ir", "Ir", "Ir", "Ir", "Ir", "Ir", "O", "O", "O", "O", "O", "O", "O", "O", "O", "O", "O", "O", "O", "O", "O", "O", "O", "O", "O", "O", "O", "O", "O", "O", "O", "O", "O", "O", "Ir", "Ir", "Ir", "Ir", "Ir", "Ir", "Ir", "Ir", "Ir", "Ir", "Ir", "Ir", "Ir", "Ir", "O", "O", "O", "O", "O", "O", "O", "O", "O", "O", "O", "O", "O", "O", "O", "O", "O", "O", "O", "O", "O", "O", "O", "O", "O", "O", "O", "O", "Ir", "Ir", "Ir", "Ir", "Ir", "Ir", "Ir", "Ir", "Ir", "Ir", "Ir", "Ir", "Ir", "Ir", "O", "O", "O", "O", "O", "O", "O", "O", "O", "O", "O", "O", "O", "O", "Ir", "Ir", "Ir", "Ir", "Ir", "Ir", "Ir", "Ir", "Ir", "Ir", "Ir", "Ir", "Ir", "Ir", "O", "O", "O", "O", "O", "O", "O", "O", "O", "O", "O", "O", "O", "O", "O", "O", "O", "O", "O", "O", "O"], "positions_A": [[6.476, 21.988, 22.953], [6.475, 23.853, 24.487], [6.476, 23.871, 21.29], [9.712, 21.982, 22.946], [9.711, 23.842, 24.483], [9.713, 23.864, 21.267], [8.098, 24.797, 22.966], [8.094, 26.638, 24.527], [8.097, 26.696, 21.314], [6.476, 27.603, 23.018], [6.475, 29.433, 24.601], [6.477, 29.528, 21.412], [11.327, 24.796, 22.966], [11.329, 26.637, 24.527], [11.33, 26.697, 21.315], [9.712, 27.594, 23.021], [9.712, 29.42, 24.605], [9.714, 29.493, 21.376], [8.105, 30.404, 23.1], [8.101, 32.249, 24.66], [8.105, 32.293, 21.444], [6.477, 33.194, 23.146], [6.476, 35.075, 24.669], [6.479, 35.056, 21.482], [11.321, 30.404, 23.1], [11.324, 32.249, 24.66], [11.323, 32.294, 21.444], [9.713, 33.203, 23.14], [9.713, 35.071, 24.671], [9.715, 35.062, 21.439], [8.104, 36.004, 23.135], [8.105, 37.905, 24.622], [8.095, 37.836, 21.407], [6.477, 38.795, 23.079], [6.476, 40.711, 24.547], [6.478, 40.609, 21.352], [11.324, 36.003, 23.135], [11.32, 37.904, 24.622], [11.334, 37.836, 21.407], [9.714, 38.806, 23.062], [9.712, 40.707, 24.54], [9.715, 40.642, 21.317], [8.097, 41.606, 22.99], [8.098, 43.498, 24.486], [8.088, 43.455, 21.272], [11.33, 41.606, 22.99], [11.325, 43.497, 24.487], [11.339, 43.455, 21.272], [-0.006, -0.005, 18.772], [-0.007, 3.201, 18.779], [-0.01, 6.388, 18.762], [-0.007, 9.603, 18.777], [-0.014, 12.82, 18.755], [-0.006, 16.024, 18.774], [-0.01, 19.241, 18.77], [4.462, 20.825, 17.678], [4.462, 1.603, 17.68], [4.461, 4.803, 17.68], [4.461, 8.009, 17.685], [4.461, 11.21, 17.687], [4.461, 14.418, 17.684], [4.462, 17.619, 17.687], [2.004, 20.824, 17.682], [2.003, 1.602, 17.683], [2.004, 4.803, 17.683], [2.004, 8.008, 17.689], [2.004, 11.21, 17.69], [2.004, 14.417, 17.688], [2.004, 17.619, 17.69], [3.233, 0.003, 17.567], [3.232, 3.206, 17.565], [3.232, 6.41, 17.573], [3.232, 9.611, 17.567], [3.232, 12.814, 17.574], [3.232, 16.018, 17.566], [3.233, 19.221, 17.572], [-0.003, 20.827, 17.625], [-0.003, 1.601, 17.63], [-0.003, 4.798, 17.627], [-0.003, 8.006, 17.632], [-0.003, 11.209, 17.632], [-0.003, 14.422, 17.629], [-0.003, 17.622, 17.632], [0.0, 0.0, 16.396], [0.0, 3.204, 16.396], [0.0, 6.407, 16.396], [0.0, 9.61, 16.396], [0.0, 12.814, 16.396], [0.0, 16.017, 16.396], [0.0, 19.221, 16.396], [3.237, 0.0, 15.647], [3.237, 3.204, 15.647], [3.237, 6.407, 15.647], [3.237, 9.61, 15.647], [3.237, 12.814, 15.647], [3.237, 16.017, 15.647], [3.237, 19.221, 15.647], [1.238, 20.822, 14.454], [1.238, 1.602, 14.454], [1.238, 4.805, 14.454], [1.238, 8.009, 14.454], [1.238, 11.212, 14.454], [1.238, 14.416, 14.454], [1.238, 17.619, 14.454], [5.236, 20.822, 14.454], [5.236, 1.602, 14.454], [5.236, 4.805, 14.454], [5.236, 8.009, 14.454], [5.236, 11.212, 14.454], [5.236, 14.416, 14.454], [5.236, 17.619, 14.454], [0.0, 0.0, 14.455], [0.0, 3.204, 14.455], [0.0, 6.407, 14.455], [0.0, 9.61, 14.455], [0.0, 12.814, 14.455], [0.0, 16.017, 14.455], [0.0, 19.221, 14.455], [3.237, 20.822, 14.455], [3.237, 1.602, 14.455], [3.237, 4.805, 14.455], [3.237, 8.009, 14.455], [3.237, 11.212, 14.455], [3.237, 14.416, 14.455], [3.237, 17.619, 14.455], [3.237, 0.0, 13.234], [3.237, 3.204, 13.234], [3.237, 6.407, 13.234], [3.237, 9.61, 13.234], [3.237, 12.814, 13.234], [3.237, 16.017, 13.234], [3.237, 19.221, 13.234], [0.0, 0.0, 12.5], [0.0, 3.204, 12.5], [0.0, 6.407, 12.5], [0.0, 9.61, 12.5], [0.0, 12.814, 12.5], [0.0, 16.017, 12.5], [0.0, 19.221, 12.5], [4.474, 20.822, 11.274], [4.474, 1.602, 11.274], [4.474, 4.805, 11.274], [4.474, 8.009, 11.274], [4.474, 11.212, 11.274], [4.474, 14.416, 11.274], [4.474, 17.619, 11.274], [1.999, 20.822, 11.274], [1.999, 1.602, 11.274], [1.999, 4.805, 11.274], [1.999, 8.009, 11.274], [1.999, 11.212, 11.274], [1.999, 14.416, 11.274], [1.999, 17.619, 11.274], [3.237, 0.0, 11.279], [3.237, 3.204, 11.279], [3.237, 6.407, 11.279], [3.237, 9.61, 11.279], [3.237, 12.814, 11.279], [3.237, 16.017, 11.279], [3.237, 19.221, 11.279], [0.0, 20.822, 11.279], [0.0, 1.602, 11.279], [0.0, 4.805, 11.279], [0.0, 8.009, 11.279], [0.0, 11.212, 11.279], [0.0, 14.416, 11.279], [0.0, 17.619, 11.279], [0.0, 0.0, 10.068], [0.0, 3.204, 10.068], [0.0, 6.407, 10.068], [0.0, 9.61, 10.068], [0.0, 12.814, 10.068], [0.0, 16.017, 10.068], [0.0, 19.221, 10.068], [3.237, 0.0, 9.355], [3.237, 3.204, 9.355], [3.237, 6.407, 9.355], [3.237, 9.61, 9.355], [3.237, 12.814, 9.355], [3.237, 16.017, 9.355], [3.237, 19.221, 9.355], [0.0, 0.0, 8.133], [0.0, 3.204, 8.133], [0.0, 6.407, 8.133], [0.0, 9.61, 8.133], [0.0, 12.814, 8.133], [0.0, 16.017, 8.133], [0.0, 19.221, 8.133], [3.237, 20.822, 8.133], [3.237, 1.602, 8.133], [3.237, 4.805, 8.133], [3.237, 8.009, 8.133], [3.237, 11.212, 8.133], [3.237, 14.416, 8.133], [3.237, 17.619, 8.133], [1.238, 20.822, 8.039], [1.238, 1.602, 8.039], [1.238, 4.805, 8.039], [1.238, 8.009, 8.039], [1.238, 11.212, 8.039], [1.238, 14.416, 8.039], [1.238, 17.619, 8.039], [5.236, 20.822, 8.039], [5.236, 1.602, 8.039], [5.236, 4.805, 8.039], [5.236, 8.009, 8.039], [5.236, 11.212, 8.039], [5.236, 14.416, 8.039], [5.236, 17.619, 8.039], [3.237, 0.0, 7.0], [3.237, 3.204, 7.0], [3.237, 6.407, 7.0], [3.237, 9.61, 7.0], [3.237, 12.814, 7.0], [3.237, 16.017, 7.0], [3.237, 19.221, 7.0]]}, "structure_after_dft": {"cell_A": [[6.473, 0.0, 0.0], [0.0, 22.424, 0.0], [0.0, 0.0, 31.671]], "symbols": ["Mo", "S", "Se", "Mo", "S", "Se", "Mo", "S", "Se", "Mo", "S", "Se", "Mo", "S", "Se", "Mo", "S", "Se", "Mo", "S", "Se", "Mo", "S", "Se", "Mo", "S", "Se", "Mo", "S", "Se", "Mo", "S", "Se", "Mo", "S", "Se", "Mo", "S", "Se", "Mo", "S", "Se", "Mo", "S", "Se", "Mo", "S", "Se", "O", "O", "O", "O", "O", "O", "O", "O", "O", "O", "O", "O", "O", "O", "O", "O", "O", "O", "O", "O", "O", "Ir", "Ir", "Ir", "Ir", "Ir", "Ir", "Ir", "Ir", "Ir", "Ir", "Ir", "Ir", "Ir", "Ir", "O", "O", "O", "O", "O", "O", "O", "O", "O", "O", "O", "O", "O", "O", "O", "O", "O", "O", "O", "O", "O", "O", "O", "O", "O", "O", "O", "O", "Ir", "Ir", "Ir", "Ir", "Ir", "Ir", "Ir", "Ir", "Ir", "Ir", "Ir", "Ir", "Ir", "Ir", "O", "O", "O", "O", "O", "O", "O", "O", "O", "O", "O", "O", "O", "O", "O", "O", "O", "O", "O", "O", "O", "O", "O", "O", "O", "O", "O", "O", "Ir", "Ir", "Ir", "Ir", "Ir", "Ir", "Ir", "Ir", "Ir", "Ir", "Ir", "Ir", "Ir", "Ir", "O", "O", "O", "O", "O", "O", "O", "O", "O", "O", "O", "O", "O", "O", "Ir", "Ir", "Ir", "Ir", "Ir", "Ir", "Ir", "Ir", "Ir", "Ir", "Ir", "Ir", "Ir", "Ir", "O", "O", "O", "O", "O", "O", "O", "O", "O", "O", "O", "O", "O", "O", "O", "O", "O", "O", "O", "O", "O"], "positions_A": [[6.482, 21.991, 22.823], [6.482, 23.862, 24.345], [6.482, 23.863, 21.154], [9.718, 21.985, 22.814], [9.718, 23.853, 24.33], [9.718, 23.857, 21.103], [8.098, 24.796, 22.818], [8.098, 26.642, 24.364], [8.104, 26.687, 21.146], [6.482, 27.605, 22.857], [6.482, 29.438, 24.435], [6.483, 29.532, 21.259], [11.338, 24.796, 22.818], [11.339, 26.642, 24.364], [11.333, 26.687, 21.146], [9.718, 27.592, 22.858], [9.719, 29.423, 24.425], [9.719, 29.484, 21.186], [8.108, 30.402, 22.933], [8.109, 32.244, 24.488], [8.113, 32.292, 21.266], [6.483, 33.187, 22.985], [6.483, 35.07, 24.508], [6.484, 35.052, 21.344], [11.33, 30.402, 22.932], [11.329, 32.244, 24.487], [11.325, 32.293, 21.267], [9.719, 33.206, 22.97], [9.72, 35.071, 24.496], [9.719, 35.073, 21.252], [8.107, 36.003, 22.976], [8.113, 37.896, 24.466], [8.102, 37.844, 21.247], [6.482, 38.79, 22.937], [6.482, 40.703, 24.407], [6.482, 40.602, 21.221], [11.332, 36.002, 22.975], [11.325, 37.895, 24.466], [11.336, 37.844, 21.247], [9.719, 38.812, 22.913], [9.719, 40.709, 24.389], [9.719, 40.662, 21.157], [8.096, 41.607, 22.854], [8.102, 43.495, 24.349], [8.094, 43.457, 21.134], [11.342, 41.607, 22.854], [11.334, 43.495, 24.35], [11.343, 43.457, 21.134], [-0.001, -0.013, 18.765], [-0.0, 3.205, 18.773], [-0.005, 6.378, 18.751], [-0.0, 9.605, 18.776], [-0.013, 12.824, 18.743], [-0.0, 16.023, 18.772], [-0.002, 19.248, 18.763], [4.474, 20.824, 17.649], [4.473, 1.604, 17.655], [4.474, 4.806, 17.651], [4.473, 8.011, 17.662], [4.472, 11.21, 17.663], [4.472, 14.417, 17.659], [4.472, 17.617, 17.66], [1.998, 20.824, 17.649], [1.998, 1.603, 17.656], [1.998, 4.806, 17.652], [1.998, 8.01, 17.664], [1.998, 11.211, 17.665], [1.998, 14.416, 17.661], [1.998, 17.618, 17.661], [3.236, 0.004, 17.588], [3.236, 3.206, 17.589], [3.236, 6.413, 17.598], [3.235, 9.612, 17.59], [3.236, 12.812, 17.6], [3.235, 16.015, 17.586], [3.236, 19.216, 17.594], [-0.001, 20.826, 17.61], [-0.001, 1.6, 17.62], [-0.001, 4.799, 17.611], [-0.002, 8.007, 17.623], [-0.002, 11.208, 17.62], [-0.002, 14.422, 17.616], [-0.001, 17.622, 17.622], [0.0, 0.0, 16.414], [0.0, 3.204, 16.414], [0.0, 6.407, 16.414], [0.0, 9.61, 16.414], [0.0, 12.814, 16.414], [0.0, 16.017, 16.414], [0.0, 19.221, 16.414], [3.237, 0.0, 15.677], [3.237, 3.204, 15.677], [3.237, 6.407, 15.677], [3.237, 9.61, 15.677], [3.237, 12.814, 15.677], [3.237, 16.017, 15.677], [3.237, 19.221, 15.677], [1.238, 20.822, 14.486], [1.238, 1.602, 14.486], [1.238, 4.805, 14.486], [1.238, 8.009, 14.486], [1.238, 11.212, 14.486], [1.238, 14.416, 14.486], [1.238, 17.619, 14.486], [5.236, 20.822, 14.486], [5.236, 1.602, 14.486], [5.236, 4.805, 14.486], [5.236, 8.009, 14.486], [5.236, 11.212, 14.486], [5.236, 14.416, 14.486], [5.236, 17.619, 14.486], [0.0, 0.0, 14.484], [0.0, 3.204, 14.484], [0.0, 6.407, 14.484], [0.0, 9.61, 14.484], [0.0, 12.814, 14.484], [0.0, 16.017, 14.484], [0.0, 19.221, 14.484], [3.237, 20.822, 14.484], [3.237, 1.602, 14.484], [3.237, 4.805, 14.484], [3.237, 8.009, 14.484], [3.237, 11.212, 14.484], [3.237, 14.416, 14.484], [3.237, 17.619, 14.484], [3.237, 0.0, 13.282], [3.237, 3.204, 13.282], [3.237, 6.407, 13.282], [3.237, 9.61, 13.282], [3.237, 12.814, 13.282], [3.237, 16.017, 13.282], [3.237, 19.221, 13.282], [0.0, 0.0, 12.538], [0.0, 3.204, 12.538], [0.0, 6.407, 12.538], [0.0, 9.61, 12.538], [0.0, 12.814, 12.538], [0.0, 16.017, 12.538], [0.0, 19.221, 12.538], [4.474, 20.822, 11.331], [4.474, 1.602, 11.331], [4.474, 4.805, 11.331], [4.474, 8.009, 11.331], [4.474, 11.212, 11.331], [4.474, 14.416, 11.331], [4.474, 17.619, 11.331], [1.999, 20.822, 11.331], [1.999, 1.602, 11.331], [1.999, 4.805, 11.331], [1.999, 8.009, 11.331], [1.999, 11.212, 11.331], [1.999, 14.416, 11.331], [1.999, 17.619, 11.331], [3.237, 0.0, 11.335], [3.237, 3.204, 11.335], [3.237, 6.407, 11.335], [3.237, 9.61, 11.335], [3.237, 12.814, 11.335], [3.237, 16.017, 11.335], [3.237, 19.221, 11.335], [0.0, 20.822, 11.335], [0.0, 1.602, 11.335], [0.0, 4.805, 11.335], [0.0, 8.009, 11.335], [0.0, 11.212, 11.335], [0.0, 14.416, 11.335], [0.0, 17.619, 11.335], [0.0, 0.0, 10.133], [0.0, 3.204, 10.133], [0.0, 6.407, 10.133], [0.0, 9.61, 10.133], [0.0, 12.814, 10.133], [0.0, 16.017, 10.133], [0.0, 19.221, 10.133], [3.237, 0.0, 9.411], [3.237, 3.204, 9.411], [3.237, 6.407, 9.411], [3.237, 9.61, 9.411], [3.237, 12.814, 9.411], [3.237, 16.017, 9.411], [3.237, 19.221, 9.411], [0.0, 0.0, 8.216], [0.0, 3.204, 8.216], [0.0, 6.407, 8.216], [0.0, 9.61, 8.216], [0.0, 12.814, 8.216], [0.0, 16.017, 8.216], [0.0, 19.221, 8.216], [3.237, 20.822, 8.216], [3.237, 1.602, 8.216], [3.237, 4.805, 8.216], [3.237, 8.009, 8.216], [3.237, 11.212, 8.216], [3.237, 14.416, 8.216], [3.237, 17.619, 8.216], [1.238, 20.822, 8.147], [1.238, 1.602, 8.147], [1.238, 4.805, 8.147], [1.238, 8.009, 8.147], [1.238, 11.212, 8.147], [1.238, 14.416, 8.147], [1.238, 17.619, 8.147], [5.236, 20.822, 8.147], [5.236, 1.602, 8.147], [5.236, 4.805, 8.147], [5.236, 8.009, 8.147], [5.236, 11.212, 8.147], [5.236, 14.416, 8.147], [5.236, 17.619, 8.147], [3.237, 0.0, 7.064], [3.237, 3.204, 7.064], [3.237, 6.407, 7.064], [3.237, 9.61, 7.064], [3.237, 12.814, 7.064], [3.237, 16.017, 7.064], [3.237, 19.221, 7.064]]}}], "notes_on_the_results": {"notes": ["the sheet is polar, so its ionisation energy and affinity are those of the side that faces the contact; on the free sheet's far side the vacuum level differs from that side's by +0.74 eV, in r²SCAN", "in the slab's own method the sheet's valence edge lies at −0.09 eV from the Fermi level, so with 0.1 eV of smearing holes enter that band and hold the Fermi level there; the hole barrier uses HSE06's edge with its spin–orbit shift, which lies at −0.07 eV from that one"]}, "run_times": ["starting structure from the learned potential PET-MAD, 2 runs (174 to 216 atoms): 162 to 176 s each on 16 vCPUs (AMD EPYC).", "r²SCAN+rVV10 relaxation in our DFT code, 2 runs (174 to 216 atoms): 2,063 to 3,189 s each on 60 vCPUs (AMD EPYC, Intel Xeon).", "r²SCAN+rVV10 single point in our DFT code, 2 runs (174 to 216 atoms): 288 to 515 s each on 60 vCPUs (AMD EPYC, Intel Xeon).", "r²SCAN+rVV10 single points on the whole and its two parts in our DFT code, 2 runs (174 to 216 atoms): 779 to 1,623 s each on 60 vCPUs (AMD EPYC, Intel Xeon)."]}